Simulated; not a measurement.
{"formula": "CrTi4Se8", "space_group": "R-3m", "property": "Bader charges", "method": {"name": "r²SCAN, with Bader's analysis of the density", "program": "our DFT code", "known_error": "In our tests on over 100 crystals, our DFT code's and VASP's mean charges of an element differed by 0.01 e in the median, and by about 0.3 e at most, in perchlorates, where our DFT code's match a calculation with all the electrons."}, "notes": ["Sites are numbered by element in the order of the structure's list, and are given only where an element's atoms differ by 0.05 e or more.", "A Bader charge is not an oxidation state: in a salt it's usually smaller, and in an alloy it also counts how the atoms share the space.", "Our own script averages the atoms' charges, and gives any maximum of the density on a bond between two like atoms of a non-metal or metalloid to those atoms.", "Electrons between the atoms, as in an electride, count as an atom's unless the density has a maximum there.", "The remaining notes are on the crystal's structure and ground state.", "Without a U, r²SCAN can turn an insulating sulfide or selenide with moments into a metal, as r²SCAN did GaV₄S₈ in our tests, though most such metals had no gap in HSE06 either.", "r²SCAN can give a metal moments that are too large, or that the real one lacks, and can choose the wrong order."], "caution": "The crystal's structure or ground state is in some doubt; see the notes after the results.", "values": {"mean_charges_e": {"Cr": 1.16, "Ti": 1.67, "Se": -0.98}, "charges_of_unlike_sites_e": {"Se1": -0.92, "Se2": -1.0}, "mean_basin_volumes_Å3": {"Cr": 12.2, "Ti": 9.9, "Se": 29.1}}, "structure": {"cell": {"a": 7.179, "c": 19.136}, "sites": [["Cr", "3a", 0, 0, 0], ["Ti", "3b", 0, 0, 0.5], ["Ti", "9d", 0.5, 0, 0.5], ["Se", "6c", 0, 0, 0.2452], ["Se", "18h", 0.1674, 0.8326, 0.5807]], "relaxed_in": "r²SCAN", "starting_structure": "a calculated one from the Alexandria database"}, "ground_state": {"method": "r²SCAN", "program": "our DFT code", "energy_above_hull_meV_per_atom": 50, "magnetic_order": "ferromagnetic"}, "notes_on_the_results": {"notes": ["The remaining notes are on the crystal's structure and ground state.", "The crystal lies 50 meV per atom above another structure of this formula, one from OQMD in space group C2/m."]}, "run_times": {"this_property": ["Our DFT code, r²SCAN single point with Bader charges (13 atoms, 7×7×7 k-mesh, spin-polarised): 37 s on 16 vCPUs (Intel Xeon)."]}}